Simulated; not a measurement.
{"formula": "LiVCl4", "space_group": "P-1", "property": "effective masses", "method": {"name": "r²SCAN+U+rVV10 without spin–orbit coupling or phonons, as the bare bands' conductivity masses, averaged over each edge's carriers at 300 K", "program": "The DFT code and BoltzTraP2 26.3.1"}, "notes": ["A carrier's mass is the harmonic mean over directions.", "The distance to the next band is the least at one k-point, among the states within 0.1 eV of the edge.", "The moments are held in their order, which a real crystal may have lost at 300 K. Another order, even of nearly the same energy, can halve or double a heavy mass.", "Values are capped at 50 mₑ. A heavier mass is only rough, and the interpolation's noise can make it far too light.", "These masses can depend strongly on the U, and with the same U two codes differed by a quarter in one of our tests. Real carriers in such a crystal may hop as small polarons, which are left out.", "The remaining notes are on the crystal's structure and ground state.", "The crystal's structure is within 0.1 Å of space group C2/m.", "In our tests on five chlorides and bromides, the gap in r²SCAN with a U was up to 1.5 eV too narrow.", "r²SCAN+U+rVV10 can choose the wrong magnetic order, or give one to a crystal that really has none.", "With a U, an order of the d orbitals can distort a crystal far more than it really does."], "caution": "Some of these results are doubtful; see the notes after them.", "values": {"electron_mass_mₑ": 19, "electron_masses_by_direction_mₑ": {"at 3° from b": 7.0, "at 19° from [1−11]": "over 50", "at 21° from the normal to the bc plane": "over 50"}, "electron_mass_within_layers_mₑ": 13, "electron_density_of_states_mass_mₑ": 17, "effective_density_of_conduction_states_at_300_K_per_cm3": 1.8e+21, "distance_to_the_next_conduction_band_of_its_spin_eV": 1.17, "hole_mass_mₑ": 4.3, "hole_masses_by_direction_mₑ": {"at 8° from a": 2.3, "at 14° from c": 4.6, "at 12° from the normal to the ac plane": 22}, "hole_mass_within_layers_mₑ": 3.7, "hole_density_of_states_mass_mₑ": 5.4, "effective_density_of_valence_states_at_300_K_per_cm3": 3.1e+20, "distance_to_the_next_valence_band_of_its_spin_eV": 0.44}, "structure": {"cell": {"a": 3.543, "b": 6.184, "c": 6.704, "alpha": 62.83, "beta": 75.11, "gamma": 89.81}, "sites": [["Li", "1a", 0, 0, 0], ["V", "1e", 0.5, 0.5, 0], ["Cl", "2i", 0.1246, 0.7707, 0.7583], ["Cl", "2i", 0.3928, 0.7019, 0.2263]], "relaxed_in": "r²SCAN+U+rVV10 (U = 1 eV on V)", "starting_structure": "a calculated one from the Alexandria database"}, "ground_state": {"method": "r²SCAN+U+rVV10", "program": "dft", "energy_above_hull_meV_per_atom": 10, "magnetic_order": "antiferromagnetic"}, "notes_on_the_results": {"notes": ["Electrons: 7.04 mₑ at 3° from b, 66 at 19° from [1−11] and 480 at 21° from the normal to the bc plane, with a harmonic mean of 18.8. Within the layers the mass runs from 7.05 mₑ at 2° from b to 140 at 2° from a, with a harmonic mean of 13.4, or 12.4 with the heavier counted as 50. Their density-of-states mass, with all bands and valleys, is 17.1 mₑ. At the edge's own wavevector, the next band of its spin lies 1.29 eV higher. Among the states within 0.1 eV of the edge, that vertical distance falls to about 1.17 eV.", "The gap of these bands, 1.38 eV, is well under HSE06's, 2.72, but HSE06 can overstate the gaps of such compounds, so either may be the nearer.", "The magnetic cell is twice as large as the crystal's primitive cell. That folds the bands, so the next band can be the same one, brought from another wavevector.", "The remaining notes are on the crystal's structure and ground state.", "The crystal's relaxation began in space group C2/m with 6 atoms in the primitive cell, and didn't keep that symmetry."], "on_the_method": {"known_error": "We have no test on magnets or on bands as narrow as its electrons' and holes', whose masses depend strongly on the functional and the U, and whose real carriers often hop as small polarons."}}, "run_times": {"this_property": ["r²SCAN+U+rVV10 single point with band energies, 5 runs (12 atoms, 180 k-points, spin-polarised): from 15 s (bands at 1 k-point) to 70 s (bands at 320 k-points) on 16 vCPUs (Intel Xeon), summing to 3.2 min.", "BoltzTraP2, band interpolation and Boltzmann transport (12 atoms, 6 bands, 372 irreducible k-points): 5 s on 4 vCPUs (AMD EPYC).", "Together these used 52 vCPU-minutes."]}}